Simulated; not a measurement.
{"material": "Ta₃B₄ on InAlAs₂(001)", "family": "metallic compounds on III–V and II–VI semiconductors", "design": {"semiconductor": "InAlAs2", "face": "(001)", "contact": "Ta3B4"}, "name": "Ta₃B₄ on InAlAs₂(001)", "semiconductor": "InAlAs2", "semiconductor_face": "(001)", "contact": "Ta3B4", "contact_structure": "relaxed from COD 1511517", "contact_space_group": "Immm", "spin": "none, so any magnetic order is left out", "terminating_element": null, "segregated_element": null, "method": "Periodic cells of alternating semiconductor and contact, each with two interfaces and its own orientation of the contact, which takes the strain. The learned potential PET-MAD chose each cell's endings and arrangement. Our DFT code then relaxed all but the semiconductor's middle in r²SCAN (PAW, 480 eV). A barrier joins r²SCAN's Fermi level to the bulk's HSE06 band edges through the electrostatic potential in that middle, with spin–orbit coupling in the valence edge. It and the interface energy are means of the cell's two interfaces. The interface energy is against the bulk semiconductor and the strained contact, whose strain energy is the learned potential's, at the chemical potentials given, which are in the middle of any range that is left free, and against the pure element for any added atoms. That with no reservoir has each cell at the potentials that favour it least, of those that the two crystals allow with the difference between the two mixed elements held as given. A relaxation has settled once its forces are under 0.12 eV/Å and the next step promises under 0.03 eV, or once they are under 0.35 eV/Å and two steps have gained under 0.03 eV.", "check_against_measurements": {"summary": "This method failed its comparison with measurements on such contacts. Against 47 published barriers of cleanly laid contacts on III–V crystals, nearly all pure metals and two on an antimony-covered face, it was 0.30 eV off (root mean square), and 0.19 eV too low on average. The difference between two contacts on one crystal was 0.22 eV off, which is worse than the 0.17 eV of predicting none, though the difference between two semiconductors under one metal did beat that. These compounds, the ordered alloys and interface energies are unchecked. So these values are this method's, and aren't known to be a real contact's.", "properties": {}}, "notes": ["with one cell, the barrier is that of the arrangement found, and another search could give a different one", "arsenic's chemical potential is against its layers as r²SCAN relaxed them, which lie much further apart than in grey arsenic", "every interface is clean and at 0 K; the search lets the outer 3 to 4 Å of each crystal mix, which for a reactive metal can take up most or all of the contact, as that may be only 11 Å thick", "the search is short and can miss the lowest arrangement, and the barriers have no image lowering or band bending", "the k-mesh is shifted to leave out the zone's centre, so states at a band's very edge aren't sampled; a negative barrier means that the Fermi level lies in the band, and its size is rough", "VASP supplied the band edges' small steps from the k-mesh to the true extrema, and the spin–orbit shift", "the two mixed elements' chemical potentials differ as the energies of formation of InAs and AlAs do, or as nearly as the contact allows", "InAlAs₂ is an ordered crystal, which stands for the alloy with equal parts"], "caution": "Some of these results are doubtful; see the notes after them.", "electron_barrier_eV": 0.58, "hole_barrier_eV": 0.78, "hse06_band_gap_eV": 1.36, "interface_energy_J_per_m2": 1.82, "interface_energy_with_no_reservoir_J_per_m2": 2.92, "values_are": "means over the cells", "cells_without_a_result": 0, "barrier_standard_error_eV": 0.14, "barrier_standard_error_is": "from the 0.14 eV by which such a contact's cells usually scatter", "chemical_potentials_against_the_elements_eV": {"In": -0.37, "Al": -0.85, "As": -0.37, "Ta": -0.96, "B": -0.72}, "cells": [{"contact_face": "(001)", "contact_strains_percent": [4.8, -0.0], "area_angstrom2": 86.3, "formula": "Al20As47B62In20Ta56", "electron_barrier_eV": 0.58, "hole_barrier_eV": 0.78, "interface_energy_J_per_m2": 1.82, "rough_electron_barriers_at_the_semiconductors_upper_and_lower_faces_from_the_field_in_its_middle_eV": [0.68, 0.48], "k_mesh": [4, 4, 1], "largest_force_eV_per_angstrom": 0.103, "relaxation_settled": true, "thickest_mixed_layer_angstrom": 0.0, "contact_atoms": 118, "contact_atoms_over_3.6_angstrom_from_the_semiconductors": 78, "structure_from_the_learned_potential": {"lattice_angstrom": [[4.156, 8.311, 0.0], [-8.311, 4.156, 0.0], [0.319, 2.789, 40.754]], "species": ["Ta", "Ta", "Ta", "Ta", "Ta", "Ta", "Ta", "Ta", "B", "B", "B", "B", "B", "B", "B", "B", "B", "B", "B", "B", "B", "B", "B", "Ta", "Ta", "Ta", "Ta", "Ta", "Ta", "Ta", "Ta", "As", "As", "As", "As", "As", "As", "In", "In", "In", "In", "In", "As", "As", "As", "As", "As", "Al", "Al", "Al", "Al", "Al", "As", "As", "As", "As", "As", "In", "In", "In", "In", "In", "As", "As", "As", "As", "As", "Al", "Al", "Al", "Al", "Al", "As", "As", "As", "As", "As", "In", "In", "In", "In", "In", "As", "As", "As", "As", "As", "Al", "Al", "Al", "Al", "Al", "As", "As", "As", "As", "As", "In", "In", "In", "In", "In", "As", "As", "As", "As", "As", "Al", "Al", "Al", "Al", "Al", "As", "As", "As", "As", "As", "As", "Ta", "Ta", "Ta", "Ta", "Ta", "Ta", "Ta", "Ta", "B", "B", "B", "B", "B", "B", "B", "B", "B", "B", "B", "B", "B", "B", "B", "Ta", "Ta", "Ta", "Ta", "Ta", "Ta", "Ta", "Ta", "Ta", "Ta", "Ta", "Ta", "Ta", "Ta", "Ta", "Ta", "B", "B", "B", "B", "B", "B", "B", "B", "B", "B", "B", "B", "B", "B", "B", "B", "Ta", "Ta", "Ta", "Ta", "Ta", "Ta", "Ta", "Ta", "B", "B", "B", "B", "B", "B", "B", "B", "B", "B", "B", "B", "B", "B", "B", "B", "Ta", "Ta", "Ta", "Ta", "Ta", "Ta", "Ta", "Ta"], "cartesian_positions_angstrom": [[-5.002, 6.045, -16.016], [-1.881, 7.086, -16.004], [-8.1, 4.966, -15.998], [-2.903, 10.199, -15.991], [1.251, 8.08, -15.99], [-6.06, 9.152, -15.98], [-3.928, 2.927, -15.97], [-0.881, 3.942, -15.963], [-2.937, 5.093, -15.302], [-3.961, 8.125, -15.303], [-0.829, 9.155, -15.297], [-1.833, 1.781, -15.296], [-7.095, 7.061, -15.287], [-6.025, 3.95, -15.278], [0.179, 6.028, -15.243], [-4.981, 11.209, -15.23], [-6.546, 5.504, -14.365], [-4.477, 9.662, -14.335], [-0.322, 7.596, -14.328], [0.649, 4.459, -14.322], [2.818, 8.605, -14.332], [-3.443, 6.562, -14.255], [-1.31, 10.707, -14.251], [-4.452, 4.478, -13.571], [-5.54, 7.581, -13.58], [-2.393, 8.642, -13.564], [0.753, 9.67, -13.572], [-0.304, 2.353, -13.5], [-1.411, 5.566, -13.446], [-3.368, 11.703, -13.438], [1.749, 6.532, -13.454], [-2.488, 3.437, -12.215], [-6.392, 5.478, -12.112], [-0.354, 7.758, -12.13], [-4.439, 9.504, -12.132], [0.68, 4.442, -12.135], [2.83, 8.57, -12.066], [-2.127, 10.844, -10.721], [-2.129, 6.028, -10.592], [2.112, 5.63, -9.706], [-2.075, 2.063, -9.988], [-6.168, 6.944, -9.787], [-0.2, 10.359, -8.755], [-3.963, 6.203, -8.64], [-3.93, 10.451, -8.621], [-0.182, 6.231, -8.653], [0.004, 2.081, -8.471], [-4.162, 4.105, -7.311], [-4.031, 8.337, -7.28], [-0.003, -0.038, -7.192], [-0.053, 4.216, -7.192], [-0.055, 8.309, -7.317], [-6.21, 4.162, -5.908], [-6.188, 8.32, -5.962], [2.03, 8.309, -5.937], [-2.127, 4.146, -5.888], [-2.04, 8.312, -5.871], [-2.078, 10.389, -4.298], [-6.233, 6.233, -4.298], [2.078, 6.233, -4.298], [-2.078, 2.078, -4.298], [-2.078, 6.233, -4.298], [-4.156, 2.078, -2.695], [-4.156, 6.233, -2.695], [-4.156, 10.389, -2.695], [0.0, 2.078, -2.695], [0.0, 6.233, -2.695], [-4.156, 4.156, -1.348], [-4.156, 8.311, -1.348], [0.0, 0.0, -1.348], [0.0, 4.156, -1.348], [0.0, 8.311, -1.348], [-6.233, 4.156, 0.0], [-6.233, 8.311, 0.0], [2.078, 8.311, 0.0], [-2.078, 4.156, 0.0], [-2.078, 8.311, 0.0], [-2.078, 10.389, 1.603], [-6.233, 6.233, 1.603], [2.078, 6.233, 1.603], [-2.078, 2.078, 1.603], [-2.078, 6.233, 1.603], [-4.156, 2.078, 3.206], [-4.156, 6.233, 3.206], [-4.156, 10.389, 3.206], [0.0, 2.078, 3.206], [0.0, 6.233, 3.206], [-4.156, 4.156, 4.554], [-4.156, 8.311, 4.554], [0.0, 0.0, 4.554], [0.0, 4.156, 4.554], [0.0, 8.311, 4.554], [-6.205, 4.096, 5.922], [-6.234, 8.306, 5.877], [2.048, 8.357, 5.922], [-2.105, 4.193, 5.91], [-2.051, 8.261, 5.909], [-6.094, 6.216, 7.452], [1.936, 6.238, 7.454], [-2.249, 2.147, 7.533], [-1.914, 10.306, 7.533], [-2.078, 6.227, 7.584], [-4.168, 10.292, 8.85], [0.009, 2.153, 8.846], [-4.125, 6.172, 9.25], [-0.031, 6.276, 9.251], [-0.002, 10.381, 9.392], [-4.156, 12.456, 9.97], [0.234, 4.082, 10.359], [-4.398, 8.361, 10.364], [-4.244, 4.155, 10.892], [0.086, 8.297, 10.897], [2.403, 7.769, 11.461], [-6.561, 4.674, 11.463], [-2.955, 9.484, 12.138], [2.072, 4.145, 12.13], [-1.204, 2.959, 12.14], [-2.08, 6.221, 12.175], [3.05, 6.302, 13.508], [-7.215, 6.142, 13.508], [-4.145, 7.261, 13.547], [-6.203, 3.172, 13.552], [-0.015, 5.183, 13.55], [2.036, 9.271, 13.553], [-1.037, 8.316, 13.556], [-3.124, 4.127, 13.556], [-0.004, 10.378, 14.28], [-4.159, 12.455, 14.312], [-5.162, 5.197, 14.324], [0.999, 7.245, 14.326], [-3.173, 9.347, 14.33], [-0.989, 3.096, 14.332], [-2.082, 6.222, 14.363], [-3.653, 10.903, 15.289], [-0.512, 1.541, 15.289], [-2.609, 7.79, 15.3], [-1.556, 4.656, 15.3], [-5.683, 6.653, 15.326], [1.519, 5.791, 15.327], [-4.665, 3.617, 15.35], [0.499, 8.829, 15.352], [-4.722, 8.81, 15.98], [0.558, 3.637, 15.98], [-2.589, 2.582, 16.029], [-1.576, 9.864, 16.029], [2.587, 7.794, 16.039], [-6.751, 4.652, 16.039], [-3.628, 5.696, 16.048], [-0.538, 6.75, 16.049], [-4.674, 3.622, 17.848], [-2.612, 7.789, 17.831], [-5.714, 6.743, 17.834], [-0.518, 1.553, 17.835], [-3.646, 10.894, 17.834], [1.55, 5.704, 17.835], [-1.551, 4.659, 17.832], [0.511, 8.825, 17.849], [-1.567, 9.859, 18.541], [-3.637, 5.703, 18.546], [-6.756, 4.663, 18.544], [2.591, 7.783, 18.544], [-4.686, 8.82, 18.53], [0.521, 3.626, 18.531], [-2.596, 2.587, 18.542], [-0.527, 6.743, 18.546], [-2.084, 11.416, 19.516], [-4.16, 7.263, 19.512], [-7.272, 6.223, 19.512], [2.077, 9.34, 19.518], [-5.202, 10.378, 19.512], [-0.002, 5.181, 19.515], [-3.113, 4.143, 19.517], [-1.049, 8.301, 19.517], [-4.158, 12.457, 20.392], [-6.236, 8.301, 20.392], [-1.036, 3.104, 20.395], [-0.001, 10.377, 20.399], [1.032, 7.26, 20.397], [-2.079, 6.221, 20.396], [-5.192, 5.184, 20.395], [-3.123, 9.34, 20.393], [-2.079, 11.419, 21.275], [-4.156, 7.263, 21.272], [-7.272, 6.221, 21.273], [2.073, 9.337, 21.278], [-5.203, 10.381, 21.273], [-0.006, 5.182, 21.276], [-3.114, 4.143, 21.277], [-1.045, 8.301, 21.277], [-6.751, 4.665, 22.249], [-4.681, 8.823, 22.243], [0.519, 3.623, 22.249], [-2.598, 2.582, 22.252], [2.589, 7.781, 22.251], [-0.53, 6.739, 22.259], [-3.632, 5.703, 22.252], [-1.564, 9.862, 22.249], [-3.642, 10.907, 22.944], [-5.706, 6.741, 22.946], [-0.517, 1.541, 22.947], [0.507, 8.811, 22.956], [1.544, 5.707, 22.953], [-1.557, 4.658, 22.956], [-4.67, 3.628, 22.953], [-2.602, 7.783, 22.95]]}, "structure_relaxed_in_r2scan": {"lattice_angstrom": [[4.156, 8.311, 0.0], [-8.311, 4.156, 0.0], [0.327, 2.806, 40.777]], "species": ["Ta", "Ta", "Ta", "Ta", "Ta", "Ta", "Ta", "Ta", "B", "B", "B", "B", "B", "B", "B", "B", "B", "B", "B", "B", "B", "B", "B", "Ta", "Ta", "Ta", "Ta", "Ta", "Ta", "Ta", "Ta", "As", "As", "As", "As", "As", "As", "In", "In", "In", "In", "In", "As", "As", "As", "As", "As", "Al", "Al", "Al", "Al", "Al", "As", "As", "As", "As", "As", "In", "In", "In", "In", "In", "As", "As", "As", "As", "As", "Al", "Al", "Al", "Al", "Al", "As", "As", "As", "As", "As", "In", "In", "In", "In", "In", "As", "As", "As", "As", "As", "Al", "Al", "Al", "Al", "Al", "As", "As", "As", "As", "As", "In", "In", "In", "In", "In", "As", "As", "As", "As", "As", "Al", "Al", "Al", "Al", "Al", "As", "As", "As", "As", "As", "As", "Ta", "Ta", "Ta", "Ta", "Ta", "Ta", "Ta", "Ta", "B", "B", "B", "B", "B", "B", "B", "B", "B", "B", "B", "B", "B", "B", "B", "Ta", "Ta", "Ta", "Ta", "Ta", "Ta", "Ta", "Ta", "Ta", "Ta", "Ta", "Ta", "Ta", "Ta", "Ta", "Ta", "B", "B", "B", "B", "B", "B", "B", "B", "B", "B", "B", "B", "B", "B", "B", "B", "Ta", "Ta", "Ta", "Ta", "Ta", "Ta", "Ta", "Ta", "B", "B", "B", "B", "B", "B", "B", "B", "B", "B", "B", "B", "B", "B", "B", "B", "Ta", "Ta", "Ta", "Ta", "Ta", "Ta", "Ta", "Ta"], "cartesian_positions_angstrom": [[-5.011, 6.031, -16.021], [-1.89, 7.056, -16.011], [-8.107, 4.956, -16.01], [-2.903, 10.185, -16.005], [1.251, 8.06, -16.013], [-6.068, 9.136, -15.998], [-3.941, 2.91, -15.982], [-0.897, 3.923, -15.972], [-2.937, 5.06, -15.294], [-3.97, 8.103, -15.324], [-0.82, 9.15, -15.318], [-1.849, 1.792, -15.293], [-7.112, 7.046, -15.292], [-6.037, 3.923, -15.28], [0.183, 6.015, -15.247], [-4.993, 11.194, -15.244], [-6.558, 5.48, -14.391], [-4.477, 9.648, -14.353], [-0.323, 7.571, -14.36], [0.641, 4.441, -14.328], [2.806, 8.587, -14.339], [-3.454, 6.55, -14.26], [-1.324, 10.681, -14.25], [-4.466, 4.465, -13.575], [-5.536, 7.565, -13.592], [-2.389, 8.618, -13.618], [0.756, 9.632, -13.581], [-0.323, 2.339, -13.498], [-1.425, 5.549, -13.452], [-3.384, 11.706, -13.424], [1.747, 6.51, -13.398], [-2.522, 3.424, -12.232], [-6.396, 5.498, -12.134], [-0.398, 7.734, -12.148], [-4.37, 9.451, -12.143], [0.679, 4.426, -12.114], [2.803, 8.545, -12.007], [-2.164, 10.933, -10.622], [-2.054, 5.936, -10.503], [2.1, 5.86, -9.941], [-2.082, 2.042, -9.975], [-6.153, 7.065, -9.828], [-0.197, 10.364, -8.713], [-3.982, 6.198, -8.649], [-3.983, 10.452, -8.605], [-0.125, 6.231, -8.608], [0.03, 2.088, -8.48], [-4.16, 4.118, -7.302], [-4.049, 8.328, -7.291], [0.006, -0.022, -7.194], [-0.028, 4.196, -7.187], [-0.038, 8.314, -7.291], [-6.207, 4.164, -5.894], [-6.181, 8.311, -5.935], [2.045, 8.315, -5.916], [-2.118, 4.15, -5.885], [-2.049, 8.315, -5.873], [-2.078, 10.389, -4.298], [-6.233, 6.233, -4.298], [2.078, 6.233, -4.298], [-2.078, 2.078, -4.298], [-2.078, 6.233, -4.298], [-4.156, 2.078, -2.695], [-4.156, 6.233, -2.695], [-4.156, 10.389, -2.695], [0.0, 2.078, -2.695], [0.0, 6.233, -2.695], [-4.156, 4.156, -1.348], [-4.156, 8.311, -1.348], [0.0, 0.0, -1.348], [0.0, 4.156, -1.348], [0.0, 8.311, -1.348], [-6.233, 4.156, 0.0], [-6.233, 8.311, 0.0], [2.078, 8.311, 0.0], [-2.078, 4.156, 0.0], [-2.078, 8.311, 0.0], [-2.078, 10.389, 1.603], [-6.233, 6.233, 1.603], [2.078, 6.233, 1.603], [-2.078, 2.078, 1.603], [-2.078, 6.233, 1.603], [-4.156, 2.078, 3.206], [-4.156, 6.233, 3.206], [-4.156, 10.389, 3.206], [0.0, 2.078, 3.206], [0.0, 6.233, 3.206], [-4.156, 4.156, 4.554], [-4.156, 8.311, 4.554], [0.0, 0.0, 4.554], [0.0, 4.156, 4.554], [0.0, 8.311, 4.554], [-6.211, 4.097, 5.914], [-6.234, 8.308, 5.88], [2.055, 8.364, 5.914], [-2.1, 4.188, 5.897], [-2.055, 8.273, 5.897], [-6.113, 6.21, 7.457], [1.955, 6.25, 7.456], [-2.235, 2.148, 7.534], [-1.921, 10.311, 7.534], [-2.078, 6.23, 7.557], [-4.163, 10.285, 8.871], [0.006, 2.169, 8.873], [-4.123, 6.16, 9.221], [-0.034, 6.297, 9.221], [-0.001, 10.383, 9.361], [-4.156, 12.459, 10.022], [0.216, 4.129, 10.37], [-4.378, 8.327, 10.369], [-4.214, 4.145, 10.879], [0.058, 8.31, 10.882], [2.354, 7.722, 11.447], [-6.51, 4.721, 11.449], [-2.991, 9.51, 12.122], [2.075, 4.144, 12.145], [-1.168, 2.936, 12.122], [-2.08, 6.224, 12.188], [3.039, 6.296, 13.516], [-7.203, 6.152, 13.517], [-4.15, 7.267, 13.537], [-6.189, 3.166, 13.543], [-0.011, 5.178, 13.537], [2.027, 9.28, 13.542], [-1.04, 8.338, 13.536], [-3.122, 4.109, 13.535], [-0.002, 10.379, 14.273], [-4.158, 12.456, 14.333], [-5.136, 5.197, 14.303], [0.974, 7.25, 14.302], [-3.177, 9.357, 14.327], [-0.986, 3.09, 14.328], [-2.082, 6.223, 14.362], [-3.652, 10.914, 15.287], [-0.51, 1.532, 15.286], [-2.607, 7.778, 15.311], [-1.555, 4.666, 15.31], [-5.694, 6.674, 15.305], [1.532, 5.773, 15.306], [-4.655, 3.621, 15.326], [0.494, 8.826, 15.326], [-4.713, 8.805, 15.985], [0.552, 3.639, 15.984], [-2.592, 2.588, 16.024], [-1.566, 9.859, 16.025], [2.58, 7.794, 16.028], [-6.741, 4.651, 16.027], [-3.635, 5.703, 16.04], [-0.527, 6.743, 16.04], [-4.674, 3.622, 17.842], [-2.614, 7.792, 17.824], [-5.712, 6.746, 17.832], [-0.511, 1.548, 17.833], [-3.653, 10.893, 17.832], [1.548, 5.7, 17.832], [-1.549, 4.654, 17.826], [0.513, 8.825, 17.844], [-1.567, 9.863, 18.532], [-3.635, 5.699, 18.531], [-6.748, 4.662, 18.537], [2.587, 7.782, 18.534], [-4.692, 8.818, 18.517], [0.53, 3.626, 18.521], [-2.595, 2.583, 18.532], [-0.528, 6.747, 18.534], [-2.084, 11.418, 19.51], [-4.161, 7.262, 19.508], [-7.269, 6.223, 19.506], [2.079, 9.337, 19.511], [-5.205, 10.375, 19.506], [-0.0, 5.182, 19.511], [-3.111, 4.143, 19.512], [-1.049, 8.304, 19.512], [-4.162, 12.456, 20.396], [-6.238, 8.301, 20.401], [-1.038, 3.104, 20.391], [0.001, 10.38, 20.4], [1.033, 7.264, 20.401], [-2.08, 6.223, 20.395], [-5.191, 5.186, 20.401], [-3.127, 9.338, 20.392], [-2.075, 11.416, 21.282], [-4.152, 7.264, 21.28], [-7.271, 6.218, 21.282], [2.072, 9.337, 21.288], [-5.204, 10.377, 21.282], [-0.011, 5.182, 21.282], [-3.11, 4.148, 21.286], [-1.05, 8.304, 21.286], [-6.746, 4.66, 22.257], [-4.68, 8.825, 22.252], [0.516, 3.615, 22.261], [-2.596, 2.579, 22.256], [2.588, 7.777, 22.262], [-0.537, 6.739, 22.268], [-3.626, 5.708, 22.263], [-1.57, 9.864, 22.256], [-3.647, 10.909, 22.957], [-5.703, 6.738, 22.958], [-0.522, 1.539, 22.956], [0.508, 8.81, 22.963], [1.534, 5.707, 22.961], [-1.555, 4.658, 22.962], [-4.659, 3.628, 22.959], [-2.6, 7.779, 22.962]]}}], "notes_on_the_results": {"notes": ["in cell 1 the two interfaces together are rich in the semiconductor's anions, as the search could choose among a face's endings and add atoms; a real contact with fewer to draw on could have another barrier", "the search could add or remove atoms at the chemical potentials given, as if from a reservoir, and the interface energy includes what that gained; had the two crystals been their only source, with pure elements left over or the alloy's proportions shifted, the same cells would give 2.92 J/m², or less if those elements reacted in turn", "along (001) this ordered alloy is a stack of pure planes, and the search tried only three of each face's four endings, so which parent compound's layer meets the contact, and a surplus of up to a plane, may come from that limit or from only a slight preference"]}, "run_times": ["structure search with the learned potential PET-MAD, 3 runs (205 to 244 atoms): 1,066 to 1,573 s each on 16 vCPUs (AMD EPYC).", "r²SCAN relaxation in our DFT code (205 atoms): 353 s on 16 vCPUs (AMD EPYC).", "r²SCAN single point in our DFT code (205 atoms): 417 s on 60 vCPUs (AMD EPYC)."]}